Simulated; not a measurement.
{"formula": "Sc3S4", "space_group": "C2/m", "property": "electric field gradients and quadrupole couplings", "method": {"name": "r²SCAN", "program": "dft", "known_error": "In our tests on 74 crystals, 83 quadrupole couplings of various elements lay typically 10% from the measured ones, and within 25% four times in five, though small ones can be far off."}, "notes": ["The gradients are for atoms at rest. Vzz is the tensor's principal value of largest size. A coupling is the size of eQVzz/h, for the isotope's tabulated quadrupole moment Q (Stone, IAEA, INDC(NDS)-0833, 2021). A site's number counts its element's sites in the structure's order."], "caution": "Some of these results are doubtful; see the notes after them.", "values": {"sites": {"Sc1": {"Vzz_1e21_V_per_m2": -2.51, "asymmetry": 0.05, "Vzz_axis": "at 44° to its shortest bond (to S)", "isotope": "45Sc", "quadrupole_coupling_size_MHz": 13.4, "highest_NQR_line_MHz": 2.86}, "Sc2": {"Vzz_1e21_V_per_m2": -0.64, "asymmetry": 0.17, "Vzz_axis": "at 55° to its shortest bond (to S)", "isotope": "45Sc", "quadrupole_coupling_size_MHz": 3.39, "highest_NQR_line_MHz": 0.725}, "S1": {"Vzz_1e21_V_per_m2": -1.63, "asymmetry": 0.64, "isotope": "33S", "quadrupole_coupling_size_MHz": 2.73, "highest_NQR_line_MHz": 1.46}, "S2": {"Vzz_1e21_V_per_m2": -2.38, "asymmetry": 0.22, "isotope": "33S", "quadrupole_coupling_size_MHz": 3.99, "highest_NQR_line_MHz": 2.01}}}, "structure": {"cell": {"a": 13.628, "b": 3.684, "c": 6.433, "beta": 117}, "sites": [["Sc", "2a", 0, 0, 0], ["Sc", "4i", 0.2656, 0, 0.2767], ["S", "4i", 0.1242, 0, 0.444], ["S", "4i", 0.3658, 0, 0.0141]], "relaxed_in": "r²SCAN", "starting_structure": "a calculated one from the Alexandria database"}, "ground_state": {"method": "r²SCAN", "program": "dft", "energy_above_hull_meV_per_atom": 45, "magnetic_order": "none"}, "notes_on_the_results": {"notes": ["At S1 and S2, a coarser mesh of k-points may change the gradient by up to a quarter, or by 0.04 × 10²¹ V/m² where it is small.", "The remaining notes are on the crystal's structure and ground state.", "The crystal lies 45 meV per atom above another structure of this formula, one built by analogy with a form of Sc₃Se₂S₂, in space group C2/m too but with its atoms arranged differently."]}, "run_times": {"this_property": ["r²SCAN single point with electric field gradients, 2 runs (7 atoms): 10 s (1,296 k-points) and 19 s (3,024 k-points) on 16 vCPUs (AMD EPYC)."]}}